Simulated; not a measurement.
{"formula": "Cu2V2O7", "space_group": "P-1", "property": "orbital make-up of the electronic states", "method": {"name": "r²SCAN, with Löwdin's projections of the states", "program": "our DFT code", "known_error": "In our tests on 61 crystals, our DFT code and VASP agreed within 0.05 eV on a centre and 1 point on a share nine times in ten, but another choice of orbitals often changes a share by 10 to 60% of itself, and typically moves a centre by 0.1 eV, or by 0.3 for an early metal's d and 0.7 for a metal's p."}, "notes": ["Our DFT code projects the states on free atoms' orbitals, made orthogonal by Löwdin's method, and our own script averages over energy, so counts and shares are approximate.", "A shell's centre is the mean energy of the middle 80% of its filled states, over all its element's atoms, and its marks are the means around their 10% and 90% points. Its count includes its share of the bonds, so a formally empty shell has one too.", "What a shell has below the lowest energy that is counted, as in the 2s bands of N, O and F, is left out, so its count can be short.", "Energies are from the valence-band top, and states are counted down to −12 eV. A shell may have gaps between its marks, so its centre is a mean and needn't be a level. Weight in a distant band can pull a mark far out, and the centre too.", "The shares of the highest filled and the lowest empty state are means over any states that are degenerate with them. Those within 0.3 eV can differ, since a flatter band nearby can outweigh that state.", "The rest of the states lies in shells that aren't named, such as most elements' outer s, or in no orbital, as between the atoms. Most metals' empty p shells aren't projected on, so their neighbours' counts and shares take in part of that weight.", "The remaining notes are on the crystal's structure and ground state.", "A real form can lie above another if it is made at high pressure or temperature. DFT can also misrank two forms, as r²SCAN puts rutile above anatase, and hcp Co above bcc.", "r²SCAN can choose the wrong magnetic order, or give one to a crystal that really has none."], "caution": "The crystal's structure or ground state is in some doubt; see the notes after the results.", "values": {"filled_shells": {"Cu 3d": {"electrons_per_atom": 9.1, "centre_eV": -2.01, "lower_mark_eV": -4.7, "upper_mark_eV": -0.5}, "V 3d": {"electrons_per_atom": 2.9, "centre_eV": -3.86, "lower_mark_eV": -5.5, "upper_mark_eV": -1.3}, "O 2p": {"electrons_per_atom": 4.9, "centre_eV": -3.2, "lower_mark_eV": -5.3, "upper_mark_eV": -0.8}}, "shares_within_0.3_eV_of_the_valence_band_top_percent": {"O 2p": 49, "Cu 3d": 43, "V 3d": 4, "the rest": 4}, "shares_within_0.3_eV_of_the_conduction_band_bottom_percent": {"Cu 3d": 53, "O 2p": 22, "V 3d": 18, "the rest": 6}, "shares_of_the_highest_filled_state_percent": {"O 2p": 56, "Cu 3d": 38, "V 3d": 3, "the rest": 4}, "shares_of_the_lowest_empty_state_percent": {"Cu 3d": 54, "O 2p": 20, "V 3d": 19, "the rest": 6}}, "structure": {"cell": {"a": 5.049, "b": 5.82, "c": 9.4, "alpha": 99.45, "beta": 97.52, "gamma": 97.27}, "sites": [["Cu", "2i", 0.2181, 0.3506, 0.4956], ["Cu", "2i", 0.2319, 0.3517, 0.9882], ["V", "2i", 0.2118, 0.7631, 0.802], ["V", "2i", 0.3345, 0.8316, 0.2818], ["O", "2i", 0.0558, 0.1891, 0.1187], ["O", "2i", 0.0846, 0.6787, 0.1498], ["O", "2i", 0.1142, 0.6201, 0.6221], ["O", "2i", 0.2287, 0.0444, 0.3914], ["O", "2i", 0.3991, 0.0435, 0.8086], ["O", "2i", 0.4102, 0.5989, 0.8964], ["O", "2i", 0.4533, 0.6351, 0.38]], "relaxed_in": "r²SCAN", "starting_structure": "a measured one from the Crystallography Open Database"}, "ground_state": {"method": "r²SCAN", "program": "our DFT code", "energy_above_hull_meV_per_atom": 6, "magnetic_order": "antiferromagnetic"}, "notes_on_the_results": {"notes": ["The remaining notes are on the crystal's structure and ground state.", "The crystal lies 6 meV per atom above another structure of this formula, a measured one (COD 9009357) in space group C2/c.", "Without a U, the gap in r²SCAN of a compound with moments on an open d shell can be several times too narrow."]}, "run_times": {"this_property": ["Our DFT code, r²SCAN single point with density of states (22 atoms, 75 k-points, 660-point k-mesh for the density of states, spin-polarised): 3.2 min on 16 vCPUs (AMD EPYC)."]}}